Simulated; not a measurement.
{"formula": "Cd2Al2Se5", "space_group": "P2_1", "property": "orbital make-up of the electronic states", "method": {"name": "r²SCAN+rVV10, with Löwdin's projections of the states", "program": "our DFT code", "known_error": "In our tests on 61 crystals, our DFT code and VASP agreed within 0.05 eV on a centre and 1 point on a share nine times in ten, but another choice of orbitals often changes a share by 10 to 60% of itself, and typically moves a centre by 0.1 eV, or by 0.3 for an early metal's d and 0.7 for a metal's p."}, "notes": ["Our DFT code projects the states on free atoms' orbitals, made orthogonal by Löwdin's method, and our own script averages over energy, so counts and shares are approximate.", "A shell's centre is the mean energy of the middle 80% of its filled states, over all its element's atoms, and its marks are the means around their 10% and 90% points. Its count includes its share of the bonds, so a formally empty shell has one too.", "In our tests against measurement (in arXiv:1505.05245 and arXiv:2007.11150), r²SCAN put the d states of Zn and Cd 1.6 to 3.2 eV too high.", "Energies are from the valence-band top, and states are counted down to −17 eV. A shell may have gaps between its marks, so its centre is a mean and needn't be a level. Weight in a distant band can pull a mark far out, and the centre too.", "The shares of the highest filled and the lowest empty state are means over any states that are degenerate with them. Those within 0.3 eV can differ, since a flatter band nearby can outweigh that state.", "These states are calculated without spin–orbit coupling, which would split Se 4p.", "The remaining notes are on the crystal's structure and ground state.", "The gap in r²SCAN+rVV10 is typically 20 to 30% too narrow, by our tests."], "caution": "Some of these results are doubtful; see the notes after them.", "values": {"filled_shells": {"Cd 4d": {"electrons_per_atom": 10.0, "centre_eV": -7.76, "lower_mark_eV": -7.9, "upper_mark_eV": -7.6}, "Al 3p": {"electrons_per_atom": 1.7, "centre_eV": null, "lower_mark_eV": null, "upper_mark_eV": -1.4}, "Se 4p": {"electrons_per_atom": 4.8, "centre_eV": -2.0, "lower_mark_eV": -4.5, "upper_mark_eV": -0.4}}, "shares_within_0.3_eV_of_the_valence_band_top_percent": {"Se 4p": 93, "Cd 4d": 2, "Al 3p": 2, "the rest": 4}, "shares_within_0.3_eV_of_the_conduction_band_bottom_percent": {"Se 4p": 23, "Al 3p": 1, "the rest": 76}, "shares_of_the_highest_filled_state_percent": {"Se 4p": 93, "Cd 4d": 2, "Al 3p": 1, "the rest": 4}, "shares_of_the_lowest_empty_state_percent": {"Se 4p": 19, "the rest": 80}}, "structure": {"cell": {"a": 7.046, "b": 6.576, "c": 10.602, "beta": 109.27}, "sites": [["Cd", "2a", 0.0665, 0, 0.3247], ["Cd", "2a", 0.1588, 0.517, 0.1244], ["Al", "2a", 0.3474, 0.5187, 0.5083], ["Al", "2a", 0.4717, 0.011, 0.1009], ["Se", "2a", 0.0511, 0.602, 0.3308], ["Se", "2a", 0.1438, 0.1104, 0.1012], ["Se", "2a", 0.2931, 0.659, 0.7043], ["Se", "2a", 0.3608, 0.1523, 0.5285], ["Se", "2a", 0.502, 0.6466, 0.1022]], "relaxed_in": "r²SCAN+rVV10", "starting_structure": "a guess, made by putting other elements into another crystal's structure, and relaxing or resizing it with learned potentials"}, "ground_state": {"method": "r²SCAN+rVV10", "program": "our DFT code", "energy_above_hull_meV_per_atom": 4, "magnetic_order": "none"}, "notes_on_the_results": {"notes": ["Part of Al 3p lies far down, among the s bands, which pull its lower mark down to −12.5 eV, and can pull its centre too, which comes out at −5.64 eV, so neither is given as a value.", "The rest of the states lies in shells that aren't named, such as most elements' outer s, or in no orbital, as between the atoms. At the conduction-band bottom it is so large that the named shells are a poor description. Most metals' empty p shells aren't projected on, so their neighbours' counts and shares take in part of that weight."]}, "run_times": {"this_property": ["Our DFT code, r²SCAN+rVV10 single point with density of states (18 atoms, 48 k-points, 486-point k-mesh for the density of states): 3.6 min on 16 vCPUs (Intel Xeon)."]}}